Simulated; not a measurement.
{"formula": "Y2Pd4Au3", "space_group": "C2/m", "property": "optical response and colour of a metal", "method": {"name": "r²SCAN", "program": "dft", "known_error": "In our tests on 21 metals, its reflectance near 633 nm missed the measured one by 4 percentage points in the median, but by 19 to 28 in copper, TiN and AuAl₂, and in an earlier test by 38 in VN."}, "notes": ["The spectrum is that of independent particles, without local fields or spin–orbit coupling. The free electrons' damping isn't calculated, but taken as 0.1 eV. The transitions between bands are smeared by 0.1 eV, and their lifetimes, which would smooth peaks and dips, are left out.", "A reflectance is a flat surface's at normal incidence, and the colour is that of its mirror reflection in daylight. They and ε are means over polarisations. The film is free-standing and has that mean ε, and the sunlight is AM1.5G. The sphere is far smaller than the wavelength, and a value for a range is a mean over photon energy.", "r²SCAN puts the filled d bands of Au too high, so any transitions from them begin too low, in a true metal by some tenths of an eV.", "The lowest plasmon is taken as the first energy at which ε₁ rises through zero with an ε₂ under 2, or under 5 if that zero is sharp. The strongest peak of energy loss can lie far higher. Over 8 eV ε₁ often grazes zero, so the plasmon can be many eV wide, and another zero could have counted. Its energy hasn't been tested against measurement."], "values": {"unscreened_plasma_energy_of_free_electrons_eV": 4.33, "least_unscreened_plasma_energy_over_polarisations_eV": 3.31, "polarisation_of_plasmon_and_onset": "in the direction in which the crystal conducts best", "lowest_plasmon_eV": 10.61, "interband_onset_eV": null, "reflectance_percent": {"450 nm": 47, "550 nm": 47, "633 nm": 49, "650 nm": 49}, "permittivity_at_633_nm": {"ε1": 0.46, "ε2": 15}, "interband_ε2": {"0.5 eV": 67, "0.75 eV": 39, "1 eV": 30, "1.25 eV": 23, "1.5 eV": 18, "2 eV": 15, "3 eV": 13, "5 eV": 8.0}, "colour_CIELAB": {"L*": 75, "a*": 1, "b*": 0, "C*": 1}, "sunlight_absorbed_by_an_opaque_piece_percent": 43, "daylight_through_a_10_nm_film_percent": 30, "width_of_hyperbolic_range_eV": 0.0, "absorption_of_a_small_sphere_in_water_um2_per_um3": {"400 to 700 nm": 17, "700 to 1350 nm": 6.3}, "mean_interband_ε2_from_800_to_2500_nm": 33}, "structure": {"cell": {"a": 8.602, "b": 4.567, "c": 8.481, "beta": 88.89}, "sites": [["Y", "4i", 0.376, 0, 0.233], ["Pd", "4i", 0.0505, 0, 0.3356], ["Pd", "4i", 0.3148, 0, 0.91], ["Au", "2a", 0, 0, 0], ["Au", "4i", 0.2835, 0, 0.5847]], "relaxed_in": "r²SCAN", "starting_structure": "a calculated one from the Alexandria database"}, "ground_state": {"method": "r²SCAN", "program": "dft", "energy_above_hull_meV_per_atom": 86, "magnetic_order": "none"}, "notes_on_the_results": {"notes": ["The free electrons' plasma energy is 4.33 eV (5.1 at 19° from a, 4.4 along b and 3.3 at 20° from c). The plasmon is given for light polarised in the direction in which the crystal conducts best. That polarisation's ε₁ first rises through zero at 2.07 eV, but with an ε₂ of 11 that is too damped to count as a plasmon. The lowest zero that is sharp, or has little loss, is the plasmon at 10.61 eV.", "For light polarised in the direction in which the crystal conducts best, the ε₂ of the transitions between bands is already over 1 at 0.3 eV, the lowest energy that is looked at, so no onset is given. A clear window, in which it stays under 1 just above the plasmon, is looked for only where the plasmon lies under 5 eV.", "At 633 nm, by axis, ε is −1.4 + 11i at 34° from a, −0.31 + 17i along b and 3.1 + 17i at 36° from c. Depending on the polarisation, the reflectance runs from 47 to 51%, a contrast of 4 points.", "The absorption of a small sphere of it in water has no strong, clear peak between 0.5 and 5 eV, but rises to 59 μm² per μm³ by 5 eV. The sphere's plasmon needs ε₁ near −3.5 and a small ε₂.", "From 0.69 eV to 3.19 eV, ε₁ is negative for one polarisation and positive for another, and that is the widest of several such stretches. But to count as hyperbolic it has to be larger in size than ε₂ in both, and no such range is 0.05 eV wide. Within that stretch it comes nearest at 0.88 eV, where ε is −45 + 38i at 25° from a and 8.8 + 30i at 26° from c."]}, "run_times": {"this_property": ["r²SCAN single point with independent-particle optics (9 atoms, 360 k-points, 156 bands, k·p interpolation between the k-points): 7.2 min on 4 vCPUs (Intel Xeon)."]}}